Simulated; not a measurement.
{"formula": "Ni12Ga3Si", "space_group": "P4/mmm", "property": "magnetic moments under pressure", "method": {"name": "r²SCAN, from cells of slightly less and more volume with the shape and atoms relaxed, at 0 K", "program": "dft", "known_error": "In our tests of r²SCAN on three strongly magnetic metals, the net moment's fall with pressure was within 12% of the measured one in two of them, but three times too small in YFe₂, and in 29 crystals whose d ln m/d ln V was 1 or more, another meta-GGA found no magnetic order in half, and typically differed by a factor of two in the rest."}, "caution": "The crystal's structure or ground state is in some doubt; see the notes after the results.", "structure": {"cell": {"a": 3.52, "c": 14.094}, "sites": [["Ni", "1a", 0, 0, 0], ["Ni", "1b", 0, 0, 0.5], ["Ni", "2g", 0, 0, 0.2534], ["Ni", "4i", 0, 0.5, 0.1263], ["Ni", "4i", 0, 0.5, 0.3804], ["Ga", "1c", 0.5, 0.5, 0], ["Ga", "2h", 0.5, 0.5, 0.252], ["Si", "1d", 0.5, 0.5, 0.5]], "relaxed_in": "r²SCAN", "starting_structure": "a calculated one from the Alexandria database"}, "values": {"log_moment_slope_with_log_volume": 1.2, "hydrostatic_bulk_modulus_GPa": 211}, "ground_state": {"method": "r²SCAN", "program": "dft", "energy_above_hull_meV_per_atom": 1, "magnetic_order": "ferromagnetic"}, "notes_on_the_results": {"notes": ["With 2% less and more volume (steps of 0.02 in ln V), and the shape and atoms relaxed, in the same magnetic order, the pressure changes by +4.42 and −4.01 GPa, which is a bulk modulus of 211 GPa. Each 1% of volume changes a by 0.33% and c by 0.33%.", "The integral of the spin density's size, which is 0.30 μB per atom, changes by −2.36% when squeezed and by +2.45% when stretched, so d ln m/d ln V is 1.20. The net moment changes by −0.049 and +0.051 μB per formula unit.", "The remaining notes are on the crystal's structure and ground state.", "DFT often gives a metal weak moments that the real one lacks, so this one's may not be real."]}, "run_times": {"this_property": ["r²SCAN relaxation in a fixed cell, 7 runs (16 atoms, 512 k-points, spin-polarised): from 32 s (1 step) to 56 s (3 steps) on 16 vCPUs (Intel Xeon), summing to 5.3 min."]}}